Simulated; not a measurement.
{"formula": "SrLu2O4", "space_group": "Cmcm", "property": "large polarons", "method": {"name": "r²SCAN, by Fröhlich's model and Feynman's solution of it, from the band masses, the Born charges and the vibrations at Γ", "program": "dft", "known_error": "In our tests on six simple semiconductors and halides, the electrons' coupling lay within 20% of the value that follows from measurements in five (listed by Devreese, arXiv:cond-mat/0004497) and was half of it in CuCl (whose measured phonon we took from memory), and holes, edges of d or f bands and compounds of Pb, Bi or Po weren't tested."}, "notes": ["r²SCAN puts lutetium's filled 4f level too high, which may make the holes too heavy. In our tests on 66 wide-gap oxides of Lu, their conductivity mass in r²SCAN was typically 1.5 times that on HSE06's bands, and in 20 it was over twice that.", "Masses are in electron masses, at the polar phonons' energy from each band edge, and α is the Fröhlich coupling. The model leaves out short-range forces, which can trap a carrier whatever its α.", "Here k is in the reciprocal vectors of the cell that is given.", "The remaining notes are on the crystal's structure and ground state.", "The gap in r²SCAN is typically 20 to 30% too narrow, by our tests."], "caution": "The crystal's structure or ground state is in some doubt; see the notes after the results.", "structure": {"cell": {"a": 3.295, "b": 10.907, "c": 10.968}, "sites": [["Sr", "4c", 0, 0.113, 0.25], ["Lu", "8f", 0, 0.3667, 0.0721], ["O", "4a", 0, 0, 0], ["O", "4c", 0, 0.4487, 0.25], ["O", "8f", 0, 0.2639, 0.6077]], "relaxed_in": "r²SCAN", "starting_structure": "a calculated one from the Materials Project"}, "values": {"electron_frohlich_coupling": 2.41, "electron_polaron_binding_meV": 158, "electron_polaron_mass_m_e": 1.1, "hole_frohlich_coupling": 4.99, "hole_polaron_binding_meV": 348, "hole_polaron_mass_m_e": null, "mean_longitudinal_polar_phonon_meV": 64}, "ground_state": {"method": "r²SCAN", "program": "dft", "energy_above_hull_meV_per_atom": 33, "magnetic_order": "none"}, "notes_on_the_results": {"notes": ["ε∞ is 3.93 and ε₀ is 17.5, and 1/ε∞ − 1/ε₀, as a mean over directions, is 0.197. The longitudinal polar modes that screen most lie between 55 and 76 meV.", "Electrons, at the zone-boundary point k = (0, 1, 0): the conductivity mass is 0.64, and α uses ⟨√m⟩² = 0.67. Summed over the polar modes, α is 2.41, and with a mean phonon of 63 meV the length √(ħ/2mω) is 9.4 Å. The polaron is bound by 158 meV, and its mass is 1.1. By direction and band, the masses run from about 0.41 to 1.3 or more, so one mass stands for them only roughly.", "Holes, at Γ: the conductivity mass is 2.3, and α uses ⟨√m⟩² = 3.0. Summed over the polar modes, α is 4.99, and with a mean phonon of 65 meV the length √(ħ/2mω) is 4.4 Å. The polaron is bound by 348 meV, and its mass is 18. With the band's anisotropy, the coupling adds to the polaron's mass, to first order, as α = 7.82 would in a round band. By direction and band, the masses run from about 0.60 to 8.6 or more, so one mass stands for them only roughly. The polaron's mass counts as no value, since at so strong a coupling it rises steeply with any error in α, and the carrier may trap itself.", "Each band within 0.12 eV of an edge is calculated out to 0.4 Å⁻¹ from it, and interpolated smoothly between the calculated directions. The conductivity mass is from the carriers' mean squared speed in those bands, by Boltzmann's weights. Their kT is set to two fifths of the phonons' energy, so that a parabolic band's current would be carried at that energy.", "For the coupling and the range of masses, a band is taken as a parabola in each direction, which understates α and the polaron's mass where it flattens further out. Where it doesn't reach the phonons' energy, the parabola is fitted where it comes nearest to that, and is rough. In the coupling, a split-off band counts by its Boltzmann factor at 300 K, or is left out if it's over 0.04 eV away and flat in some direction. A polaron's mass is the conductivity mass times the factor that Feynman's whole solution gives for the ellipsoid that best fits its band.", "The remaining notes are on the crystal's structure and ground state.", "The crystal lies 33 meV per atom above another structure of this formula, one from the Materials Project in space group Pnma."]}, "run_times": {"this_property": ["r²SCAN DFPT Γ-point phonons, permittivity and Born charges with their ground state (14 atoms, 81 k-points, further k-points of its own for the field's response): 54 s on 16 vCPUs (AMD EPYC).", "r²SCAN single point with band energies, 2 runs (14 atoms, 81 k-points, bands at 56 k-points): 18 to 23 s each on 4 vCPUs (AMD EPYC).", "Together these used 17 vCPU-minutes."]}}